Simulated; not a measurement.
{"formula": "La4CoGe2", "space_group": "P2_1/m", "property": "electric field gradients and quadrupole couplings", "method": {"name": "r²SCAN", "program": "dft", "known_error": "In our tests on 74 crystals, 83 quadrupole couplings of various elements lay typically 10% from the measured ones, and within 25% four times in five, though small ones can be far off."}, "notes": ["The gradients are for atoms at rest. Vzz is the tensor's principal value of largest size. A coupling is the size of eQVzz/h, for the isotope's tabulated quadrupole moment Q (Stone, IAEA, INDC(NDS)-0833, 2021). A site's number counts its element's sites in the structure's order.", "The remaining notes are on the crystal's structure and ground state.", "r²SCAN puts the magnetic metals Cr, Fe and Co too low in energy beside many of their compounds, so one that has been made can seem unstable, most of all where that element is among its competing phases."], "values": {"sites": {"La1": {"Vzz_1e21_V_per_m2": -2.97, "asymmetry": 0.31, "isotope": "139La", "quadrupole_coupling_size_MHz": 14.8, "highest_NQR_line_MHz": 3.14}, "La2": {"Vzz_1e21_V_per_m2": 17.5, "asymmetry": 0.76, "isotope": "139La", "quadrupole_coupling_size_MHz": 87.0, "highest_NQR_line_MHz": 17.5}, "La3": {"Vzz_1e21_V_per_m2": 31.4, "asymmetry": 0.29, "isotope": "139La", "quadrupole_coupling_size_MHz": 156, "highest_NQR_line_MHz": 33.2}, "Co": {"Vzz_1e21_V_per_m2": -9.44, "asymmetry": 0.24, "Vzz_axis": "at 38° to its shortest bond (to Ge)", "isotope": "59Co", "quadrupole_coupling_size_MHz": 95.9, "highest_NQR_line_MHz": 20.4}, "Ge1": {"Vzz_1e21_V_per_m2": 3.61, "asymmetry": 0.74, "isotope": "73Ge", "quadrupole_coupling_size_MHz": 17.1, "highest_NQR_line_MHz": 2.72}, "Ge2": {"Vzz_1e21_V_per_m2": -4.52, "asymmetry": 0.64, "isotope": "73Ge", "quadrupole_coupling_size_MHz": 21.4, "highest_NQR_line_MHz": 3.45}}}, "structure": {"cell": {"a": 6.495, "b": 6.765, "c": 8.799, "beta": 98.59}, "sites": [["La", "2e", 0.175, 0.25, 0.0631], ["La", "2e", 0.8344, 0.25, 0.6442], ["La", "4f", 0.3395, 0.5016, 0.7159], ["Co", "2e", 0.4789, 0.25, 0.4036], ["Ge", "2e", 0.1171, 0.25, 0.3972], ["Ge", "2e", 0.6854, 0.25, 0.9624]], "relaxed_in": "r²SCAN", "starting_structure": "a calculated one from the Alexandria database"}, "ground_state": {"method": "r²SCAN", "program": "dft", "energy_above_hull_meV_per_atom": 108, "magnetic_order": "none"}, "notes_on_the_results": {"notes": ["By Löwdin's projections, Co's d orbitals hold 7.97 electrons, and dxy + dx²−y² − (dxz + dyz)/2 − dz² is −0.04, with z along the axis of Vzz. These counts move charge from anions to cations, so they compare only between sites with like neighbours, and to about 0.03 electron. A positive imbalance makes Vzz more positive, but uneven p orbitals, which aren't counted, often outweigh it.", "At La1, La2, La3, Ge1 and Ge2, a coarser mesh of k-points may change the gradient by up to a quarter, or by 0.04 × 10²¹ V/m² where it is small."]}, "run_times": {"this_property": ["r²SCAN single point with electric field gradients, 2 runs (14 atoms): 15 s (224 k-points) and 29 s (480 k-points) on 16 vCPUs (AMD EPYC).", "r²SCAN single point (14 atoms, 224 k-points): 38 s on 16 vCPUs (AMD EPYC).", "Together these used 22 vCPU-minutes."]}}